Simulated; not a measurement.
{"formula": "Zr3Fe2Co", "space_group": "P4/mmm", "property": "plasma frequency and Fermi velocity", "method": {"name": "r²SCAN", "program": "The DFT code and BoltzTraP2 26.3.1", "known_error": "In our tests on 28 metals, its plasma frequencies missed the measured ones by 13% in the median and were mostly too high, most of all in the magnets Fe and FeSn, at 1.7 and 2.6 times the measured."}, "notes": ["BoltzTraP2 interpolated the bands from 198 irreducible k-points. The sums over the Fermi surface are at 300 K, without spin–orbit coupling. The plasma frequency is Drude's, unscreened. All electrons are taken to have one mean free path λ, which isn't calculated. Correlations that make electrons heavier are left out.", "These are the figures of the magnetic order that is given, and can change much with that order.", "The remaining notes are on the crystal's structure and ground state.", "r²SCAN puts the magnetic metals Cr, Fe and Co too low in energy beside many of their compounds, so one that has been made can seem unstable, most of all where that element is among its competing phases.", "r²SCAN can give a metal moments that are too large, or that the real one lacks, and can choose the wrong order."], "structure": {"cell": {"a": 3.201, "c": 9.637}, "sites": [["Zr", "1a", 0, 0, 0], ["Zr", "2g", 0, 0, 0.3312], ["Fe", "2h", 0.5, 0.5, 0.1684], ["Co", "1d", 0.5, 0.5, 0.5]], "relaxed_in": "r²SCAN", "starting_structure": "a guess, made by putting other elements into a known structure and scaling its cell"}, "values": {"plasma_frequency_eV": 4.77, "rms_fermi_velocity_1e5_m_per_s": 4.27, "resistivity_times_mean_free_path_1e-16_ohm_m2": 11.1, "lowest_plasma_frequency_eV": 4.5, "highest_plasma_frequency_eV": 4.9, "resistivity_times_mean_free_path_along_best_axis_1e-16_ohm_m2": 10.3, "resistivity_times_mean_free_path_along_worst_axis_1e-16_ohm_m2": 13.3, "spin_polarisation_of_current_percent": 37}, "ground_state": {"method": "r²SCAN", "program": "dft", "energy_above_hull_meV_per_atom": 80, "magnetic_order": "ferrimagnetic"}, "notes_on_the_results": {"notes": ["The plasma frequency is 4.90 eV in the ab plane and 4.50 along c, with a root mean square of 4.77.", "The resistivity times λ is 10.3 × 10⁻¹⁶ Ω m² in the ab plane and 13.3 along c, with a harmonic mean of 11.1.", "The mean plasma frequency is 3.94 eV for the majority spin and 2.68 eV for the minority spin, which add in squares. In these sums the two spins have 0.31 and 0.48 states per eV and atom, with root-mean-square velocities of 5.63 and 3.08 × 10⁵ m/s. With one relaxation time, the current's spin polarisation is 37%, in favour of the majority spin."]}, "run_times": {"this_property": ["r²SCAN single point with band energies, 3 runs (6 atoms, 1,024 k-points, spin-polarised): from 13 s (bands at 84 k-points) to 21 s (bands at 320 k-points) on 16 vCPUs (AMD EPYC), summing to 52 s.", "BoltzTraP2, band interpolation and Boltzmann transport, 2 runs (6 atoms, 13 bands): 10 s (84 irreducible k-points) and 10 s (198 irreducible k-points) on 4 vCPUs (AMD EPYC).", "Together these used 15 vCPU-minutes."]}}